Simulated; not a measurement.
{"formula": "CuPdS6", "space_group": "P-1", "property": "relaxed structure and formation energy", "method": {"name": "r²SCAN+rVV10", "program": "dft", "known_error": "On layered crystals in our tests, it missed measured formation enthalpies by 0.08 eV per atom and volumes by 1.9% on average. Its competing phases and elements may have used any of our builds. Put on one zero, their energies agreed within 0.13 meV per atom in nine of ten, but about one magnetic run in fifty ended in another state."}, "notes": ["A learned potential took the relaxation's first steps, and DFT finished it. No distortion of lower symmetry was looked for, except any that an order of spins or orbitals brings, so the crystal may be unstable against one.", "The hull is built from a list of measured and predicted phases of these elements, in the same method. Most of those were relaxed by a learned potential and then loosely by DFT, which in a few left the potential's cell as it was.", "In our tests the cohesive energies of 22 transition metals missed by 0.4 eV per atom on average, and a compound carries its elements' errors in proportion.", "The states at the Fermi level are averaged over about 0.1 eV.", "A label such as S1 counts that element's sites, in the structure's order.", "Our list of phases has no other structure of this formula, so none was compared."], "caution": "Some of these results are doubtful; see the notes after them.", "structure": {"cell": {"a": 5.402, "b": 5.404, "c": 6.103, "alpha": 108.88, "beta": 108.96, "gamma": 94.55}, "sites": [["Cu", "1a", 0, 0, 0], ["Pd", "1e", 0.5, 0.5, 0], ["S", "2i", 0.0602, 0.5622, 0.8799], ["S", "2i", 0.3235, 0.0669, 0.6952], ["S", "2i", 0.4244, 0.1771, 0.3001]], "relaxed_in": "r²SCAN+rVV10", "before_relaxation": {"source": "a calculated one from the Alexandria database", "space_group": "P-1", "cell": {"a": 5.497, "b": 5.565, "c": 6.299, "alpha": 109.53, "beta": 109.25, "gamma": 92.25}, "sites": [["Cu", "1a", 0, 0, 0], ["Pd", "1e", 0.5, 0.5, 0], ["S", "2i", 0.0618, 0.5637, 0.8881], ["S", "2i", 0.3365, 0.08, 0.7014], ["S", "2i", 0.4105, 0.1623, 0.2979]]}}, "values": {"formation_energy_eV_per_atom": -0.126, "energy_above_hull_meV_per_atom": 83, "cohesive_energy_eV_per_atom": 3.51, "band_gap_eV": 0.0, "states_at_fermi_level_per_eV_per_atom": 0.24, "unenhanced_sommerfeld_coefficient_mJ_per_K2_per_mol_of_atoms": 0.56, "density_g_per_cm3": 3.86, "volume_Å3_per_atom": 19.5, "magnetic_order": "antiferromagnetic", "kind_of_order_is_decided_in_this_method": false, "net_moment_μB_per_formula_unit": 0.0, "dimensions_of_bonding": 2, "is_polar": false, "nearest_neighbours_Å": {"S–S": 1.97, "Cu–S": 2.31, "Pd–S": 2.33}, "neighbours": {"Cu": "6 S (2 at 2.31, 2 at 2.32 and 2 at 3.02 Å) [2 more S at 3.36 Å]", "Pd": "6 S (2 at 2.33, 2 at 2.35 and 2 at 3.00 Å) [PdS₄ square, angles 86 to 94°; 2 more S at 3.35 Å]", "S1": "1 S at 2.05 Å, 1 Cu at 2.32 Å and 1 Pd at 2.33 Å", "S2": "1 S at 1.97 Å, 1 Pd at 2.35 Å (S–S–Pd 115°) and 1 Cu at 3.02 Å", "S3": "1 S at 1.97 Å, 1 Cu at 2.31 Å (S–S–Cu 116°) and 1 Pd at 3.00 Å"}, "shortest_distances_of_other_pairs_Å": {"Cu–Pd": 3.67}, "lowest_mixture_of_other_formulas": [{"formula": "CuS2", "space_group": "Pnnm", "share_of_atoms": 0.375, "formation_energy_eV_per_atom": -0.214, "structure_is_from": "the Materials Project"}, {"formula": "PdS2", "space_group": "Pbca", "share_of_atoms": 0.375, "formation_energy_eV_per_atom": -0.343, "structure_is_from": "the Materials Project"}, {"formula": "S", "share_of_atoms": 0.25}], "energy_above_that_mixture_meV_per_atom": 83}, "notes_on_the_results": {"notes": ["Through its 6 S, Cu shares edges with 2 Pd, and corners with 2 Pd. Through its 6 S, Pd shares edges with 2 Cu, and corners with 2 Cu.", "The strongest bonds, judged by their lengths, form layers, and the shortest contact between those is S–S at 2.86 Å.", "The formation energy is relative to fcc Cu, fcc Pd (ferromagnetic in r²SCAN+rVV10, unlike the real metal; the moments lower that metal by about 10 meV per Pd atom) and orthorhombic S₈.", "The magnetic order is undecided, since the lowest states are too close to rank with confidence. Only some starts reach its moments, and DFT often gives such a metal moments that the real one lacks, so this one's may not be real.", "It has no gap, as the valence and conduction bands overlap, by at least 0.38 eV."]}, "run_times": {"relaxation_and_ground_state": ["The learned potential PET-MAD, first guess at the structure, which DFT may not use (8 atoms): 11 s on 4 vCPUs (AMD EPYC).", "r²SCAN+rVV10 single point (8 atoms, 72 k-points, spin-polarised): 13 s on 4 vCPUs (Intel Xeon).", "r²SCAN+rVV10 single point, 20 runs (light settings): from 5 s (8 atoms, 270 k-points) to 60 s (32 atoms, 96 k-points, spin-polarised) on 16 vCPUs (AMD EPYC), summing to 4.7 min.", "r²SCAN+rVV10 relaxation, 4 runs: from 23 s (8 atoms, 294 k-points, 10 steps) to 1.9 min (16 atoms, 320 k-points, spin-polarised, 8 steps) on 16 vCPUs (AMD EPYC), summing to 3.4 min.", "r²SCAN+rVV10 single point with band energies, 3 runs (16 atoms, 320 k-points, spin-polarised): from 51 s (bands at 15 k-points) to 61 s (bands at 364 k-points) on 16 vCPUs (AMD EPYC), summing to 2.7 min.", "Together these used 2.9 vCPU-hours."]}}